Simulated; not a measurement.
{"formula": "ScAuGe", "space_group": "P-62m", "property": "electric field gradients and quadrupole couplings", "method": {"name": "r²SCAN", "program": "dft", "known_error": "These runs use's own PAW data, which differ from the ground state's."}, "notes": ["The gradients are for atoms at rest. Vzz is the tensor's principal value of largest size. A coupling is the size of eQVzz/h, for the isotope's tabulated quadrupole moment Q (Stone, IAEA, INDC(NDS)-0833, 2021). A site's number counts its element's sites in the structure's order.", "Spin–orbit coupling is left out, which can move the gradients at and beside Au. In our tests it moved some heavy elements' by next to nothing, and Bi's in Bi₂Se₃ by over half."], "caution": "Some of these results are doubtful; see the notes after them.", "values": {"sites": {"Sc": {"Vzz_1e21_V_per_m2": -0.2, "asymmetry": 0.23, "isotope": "45Sc", "quadrupole_coupling_size_MHz": 1.07, "highest_NQR_line_MHz": 0.227}, "Au": {"Vzz_1e21_V_per_m2": -9.28, "asymmetry": 0.73, "Vzz_axis": "at right angles to c", "isotope": "197Au", "quadrupole_coupling_size_MHz": 123, "highest_NQR_line_MHz": 66.5}, "Ge1": {"Vzz_1e21_V_per_m2": 5.68, "asymmetry": 0.0, "isotope": "73Ge", "quadrupole_coupling_size_MHz": 26.9, "highest_NQR_line_MHz": 4.49}, "Ge2": {"Vzz_1e21_V_per_m2": -8.39, "asymmetry": 0.0, "isotope": "73Ge", "quadrupole_coupling_size_MHz": 39.8, "highest_NQR_line_MHz": 6.63}}}, "structure": {"cell": {"a": 6.903, "c": 3.977}, "sites": [["Sc", "3f", 0.4109, 0, 0], ["Au", "3g", 0.7341, 0, 0.5], ["Ge", "1a", 0, 0, 0], ["Ge", "2d", "1/3", "2/3", 0.5]], "relaxed_in": "r²SCAN", "starting_structure": "a calculated one from the Open Quantum Materials Database"}, "ground_state": {"method": "r²SCAN", "program": "dft", "energy_above_hull_meV_per_atom": 17, "magnetic_order": "none"}, "notes_on_the_results": {"notes": ["By Löwdin's projections in the DFT code, Au's d orbitals hold 9.59 electrons, and dxy + dx²−y² − (dxz + dyz)/2 − dz² is 0.00, with z along the axis of Vzz. These counts move charge from anions to cations, so they compare only between sites with like neighbours, and to about 0.03 electron. A positive imbalance makes Vzz more positive, but uneven p orbitals, which aren't counted, often outweigh it.", "The gradient at Au is less sure than the known error says. Those of linear gold(I) were 11 to 38% too small, and those of square-planar gold(III) up to 1.9 mm/s off, most of all where the measured one is near zero.", "At Sc, Ge1 and Ge2, a coarser mesh of k-points may change the gradient by up to a quarter, or by 0.04 × 10²¹ V/m² where it is small.", "The remaining notes are on the crystal's structure and ground state.", "The crystal lies 17 meV per atom above another structure of this formula, a measured one (COD 1510169) in space group P6_3mc."]}, "run_times": {"this_property": ["r²SCAN single point with electric field gradients (9 atoms, 3,024 k-points): 3.8 min on 4 vCPUs (Intel Xeon).", "r²SCAN single point with electric field gradients on a coarser k-mesh as a check (9 atoms, 1,296 k-points): 2.9 min on 4 vCPUs (Intel Xeon).", "r²SCAN single point (9 atoms, 637 k-points): 38 s on 4 vCPUs (Intel Xeon).", "Together these used 29 vCPU-minutes."]}}